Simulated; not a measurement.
{"formula": "CeCd2", "space_group": "P6/mmm", "property": "plasma frequency and Fermi velocity", "method": {"name": "r²SCAN", "program": "The DFT code and BoltzTraP2 26.3.1", "known_error": "In our tests on 28 metals, its plasma frequencies missed the measured ones by 13% in the median and were mostly too high, most of all in the magnets Fe and FeSn, at 1.7 and 2.6 times the measured."}, "notes": ["BoltzTraP2 interpolated the bands from 1150 irreducible k-points. The sums over the Fermi surface are at 300 K, without spin–orbit coupling, averaged over magnetic domains. The plasma frequency is Drude's, unscreened. All electrons are taken to have one mean free path λ, which isn't calculated. Correlations that make electrons heavier are left out.", "These are the figures of the magnetic order that is given, and can change much with that order.", "Where Ce's 4f states lie at the Fermi level, their correlation can make the real velocity and plasma frequency far lower.", "The remaining notes are on the crystal's structure and ground state.", "r²SCAN leaves the 4f electron of trivalent Ce at the Fermi level, which can make an insulator a metal. A partly filled 4f shell has several states in r²SCAN, and a calculation can end in one that is up to 0.1 eV per atom above the lowest.", "r²SCAN can give a metal moments that are too large, or that the real one lacks, and can choose the wrong order."], "caution": "The crystal's structure or ground state is in some doubt; see the notes after the results.", "structure": {"cell": {"a": 5.105, "c": 3.392}, "sites": [["Ce", "1a", 0, 0, 0], ["Cd", "2d", "1/3", "2/3", 0.5]], "relaxed_in": "r²SCAN", "starting_structure": "a calculated one from the Materials Project"}, "values": {"plasma_frequency_eV": 3.92, "rms_fermi_velocity_1e5_m_per_s": 5.02, "resistivity_times_mean_free_path_1e-16_ohm_m2": 17.1, "lowest_plasma_frequency_eV": 2.89, "highest_plasma_frequency_eV": 5.43, "resistivity_times_mean_free_path_along_best_axis_1e-16_ohm_m2": 9.22, "resistivity_times_mean_free_path_along_worst_axis_1e-16_ohm_m2": 29.7, "spin_polarisation_of_current_percent": 11}, "ground_state": {"method": "r²SCAN", "program": "dft", "energy_above_hull_meV_per_atom": 0, "magnetic_order": "ferromagnetic", "kind_of_order_is_decided_in_this_method": false}, "notes_on_the_results": {"notes": ["The plasma frequency is 2.89 eV in the ab plane and 5.43 along c, with a root mean square of 3.92.", "The resistivity times λ is 29.7 × 10⁻¹⁶ Ω m² in the ab plane and 9.22 along c, with a harmonic mean of 17.1.", "The mean plasma frequency is 2.93 eV for the majority spin and 2.61 eV for the minority spin, which add in squares. In these sums the two spins have 0.39 and 0.21 states per eV and atom, with root-mean-square velocities of 4.66 and 5.60 × 10⁵ m/s. With one relaxation time, the current's spin polarisation is 11%, in favour of the majority spin.", "The remaining notes are on the crystal's structure and ground state.", "Learned potentials relaxed some other structures of this formula and put them higher, and DFT didn't calculate them, so one may still be lower.", "The magnetic order is undecided, since no other order was obtained on this structure."]}, "run_times": {"this_property": ["r²SCAN single point with band energies, 5 runs (3 atoms, 2,800 k-points, spin-polarised): from 55 s (bands at 320 k-points) to 1.8 min (bands at 439 k-points) on 16 vCPUs (Intel Xeon), summing to 6.9 min.", "BoltzTraP2, band interpolation and Boltzmann transport, 3 runs (3 atoms, 9 bands): from 11 s (168 irreducible k-points) to 20 s (1,150 irreducible k-points) on 4 vCPUs (Intel Xeon), summing to 42 s.", "Together these used 1.9 vCPU-hours."]}}